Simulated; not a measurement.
{"formula": "Au3Sn5Sb", "space_group": "P2/m", "property": "Mössbauer parameters", "of": {"nucleus": "121Sb"}, "method": {"name": "r²SCAN", "program": "dft", "known_error": "In our tests its isomer shifts missed 16 measured ones by 0.5 mm/s on average, and its quadrupole couplings missed 83 measured ones of various elements, three of them Sb's, by 10% in the median."}, "notes": ["The parameters are for atoms at rest. Velocities are for the γ ray of 37.13 keV. The coupling is eQVzz, for the ground level's tabulated quadrupole moment Q of −543 mb (Stone, IAEA, INDC(NDS)-0833, 2021).", "The isomer shift is against InSb, from the density at the nucleus by a straight line that is fitted to the measured shifts of 16 sites. In our tests that line put InSb itself at +0.47 mm/s, and not at zero. How well it ranks similar crystals hasn't been tested.", "Spin–orbit coupling is left out, which can move the gradients at and beside Au, Sn and Sb. In our tests it moved some heavy elements' by next to nothing, and Bi's in Bi₂Se₃ by over half.", "The remaining notes are on the crystal's structure and ground state.", "r²SCAN puts grey tin, the reference for Sn, about 0.1 eV per atom too far below white tin, the metal (against the real difference in Mehl et al., arXiv:2010.07168). So a metal's formation energy can be about 0.1 eV too high for each Sn atom, as our fit to measured intermetallics also finds, with a wide scatter. That changes its energy above the hull only where elemental Sn is a competing phase."], "structure": {"cell": {"a": 6.88, "b": 4.119, "c": 16.225, "beta": 90.61}, "sites": [["Au", "1a", 0, 0, 0], ["Au", "1h", 0.5, 0.5, 0.5], ["Au", "2m", -0.0009, 0, 0.6672], ["Au", "2n", 0.4997, 0.5, 0.8323], ["Sn", "2m", 0.3592, 0, 0.5963], ["Sn", "2m", 0.362, 0, 0.9312], ["Sn", "2m", 0.3661, 0, 0.2672], ["Sn", "2n", 0.1349, 0.5, 0.4316], ["Sn", "2n", 0.1369, 0.5, 0.0992], ["Sb", "2n", 0.1332, 0.5, 0.7655]], "relaxed_in": "r²SCAN", "starting_structure": "a calculated one from the Alexandria database"}, "values": {"sites": {"Sb": {"isomer_shift_mm_per_s": -1.28, "quadrupole_coupling_mm_per_s": -3.07, "Vzz_1e21_V_per_m2": 6.99, "asymmetry": 0.22, "Vzz_axis": "at 34° to its shortest bond (to Au)"}}}, "ground_state": {"method": "r²SCAN", "program": "dft", "energy_above_hull_meV_per_atom": 1, "magnetic_order": "none"}, "notes_on_the_results": {"notes": ["By Löwdin's projections, Sb's valence shell holds 1.76 s and 3.40 p electrons, of which the p orbital along the axis of Vzz holds 1.11 electrons, and the two across it 1.14 each on average. These counts move charge from anions to cations, so they compare only between sites with like neighbours, and to about 0.03 electron. In our tests an imbalance of under 0.2 electron followed the gradient poorly. In a few test crystals an s electron was worth about −19 mm/s of shift, and a p electron +1."]}, "run_times": {"this_property": ["r²SCAN single point with electric field gradients, 2 runs (18 atoms): 22 s (192 k-points) and 70 s (400 k-points) on 16 vCPUs (AMD EPYC).", "r²SCAN single point (18 atoms, 192 k-points): 26 s on 16 vCPUs (AMD EPYC).", "Together these used 31 vCPU-minutes."]}}